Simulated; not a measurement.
{"formula": "Cu2Ag5", "space_group": "I4/mmm", "property": "optical response and colour of a metal", "method": {"name": "r²SCAN", "program": "dft", "known_error": "In our tests on 21 metals, its reflectance near 633 nm missed the measured one by 4 percentage points in the median, but by 19 to 28 in copper, TiN and AuAl₂, and in an earlier test by 38 in VN."}, "notes": ["The spectrum is that of independent particles, without local fields or spin–orbit coupling. The free electrons' damping isn't calculated, but taken as 0.1 eV. The transitions between bands are smeared by 0.1 eV, and their lifetimes, which would smooth peaks and dips, are left out.", "A reflectance is a flat surface's at normal incidence, and the colour is that of its mirror reflection in daylight. They and ε are means over polarisations. The film is free-standing and has that mean ε, and the sunlight is AM1.5G. The sphere is far smaller than the wavelength, and a value for a range is a mean over photon energy.", "r²SCAN puts the filled d bands of Cu and Ag too high, so any transitions from them begin too low, in a true metal by some tenths of an eV.", "The lowest plasmon is taken as the first energy at which ε₁ rises through zero with an ε₂ under 2, or under 5 if that zero is sharp.", "The remaining notes are on the crystal's structure and ground state.", "Another structure of this formula, one from OQMD in space group I4/mmm too but with its atoms arranged differently, lies 26 meV per atom below the crystal."], "values": {"unscreened_plasma_energy_of_free_electrons_eV": 8.79, "least_unscreened_plasma_energy_over_polarisations_eV": 8.67, "polarisation_of_plasmon_and_onset": "none, as they are those of the mean ε", "lowest_plasmon_eV": null, "interband_onset_eV": null, "reflectance_percent": {"450 nm": 63, "550 nm": 82, "633 nm": 94, "650 nm": 95}, "permittivity_at_633_nm": {"ε1": -15, "ε2": 1.8}, "interband_ε2": {"0.5 eV": 17, "0.75 eV": 5.9, "1 eV": 2.0, "1.25 eV": 0.93, "1.5 eV": 0.51, "2 eV": 1.0, "3 eV": 3.7, "5 eV": 3.9}, "plasmonic_quality_−ε1/ε2_at_633_nm": 8.0, "colour_CIELAB": {"L*": 93, "a*": 3, "b*": 15, "C*": 15}, "sunlight_absorbed_by_an_opaque_piece_percent": 13, "daylight_through_a_10_nm_film_percent": 56, "width_of_hyperbolic_range_eV": 0.0, "absorption_of_a_small_sphere_in_water_um2_per_um3": {"400 to 700 nm": 38, "700 to 1350 nm": 0.46}, "mean_interband_ε2_from_800_to_2500_nm": 4.2}, "structure": {"cell": {"a": 2.854, "c": 26.869}, "sites": [["Cu", "4e", 0, 0, 0.4339], ["Ag", "2a", 0, 0, 0], ["Ag", "4e", 0, 0, 0.1323], ["Ag", "4e", 0, 0, 0.2892]], "relaxed_in": "r²SCAN", "starting_structure": "a calculated one from the Open Quantum Materials Database"}, "ground_state": {"method": "r²SCAN", "program": "dft", "energy_above_hull_meV_per_atom": 72, "magnetic_order": "none"}, "notes_on_the_results": {"notes": ["The free electrons' plasma energy is 8.79 eV (8.8 across c and 8.7 along c). The mean ε₁ first rises through zero at 3.79 eV, but with an ε₂ of 4.7 that is too damped to count as a plasmon. With such a loss a zero counts only if its width is under a fifth of its energy, and this one's width is more than that energy. The mean ε has no plasmon up to 23 eV.", "Up to 8 eV, the mean ε₂ of the transitions between bands has a local peak of 5.8 at 4.1 eV. It is already over 1 at 0.3 eV, the lowest energy that is looked at, so no onset is given. But it falls under 1 higher up. Counting only energies below 5 eV, it stays there longest from 1.23 eV, and that stretch ends at 2.00 eV.", "Between 0.5 and 5 eV, a small sphere of it in water absorbs with its most prominent peak at 3.21 eV, where its cross-section for each volume is 90 μm² per μm³ and ε is −2.8 + 3.5i. The sphere's plasmon needs ε₁ near −3.5 and a small ε₂.", "From 3.73 eV to 3.99 eV, ε₁ is negative for one polarisation and positive for another, and that is the widest of several such stretches. But to count as hyperbolic it has to be larger in size than ε₂ in both, and no such range is 0.05 eV wide. Within that stretch it comes nearest at 3.84 eV, where ε is 0.31 + 4.8i across c and −0.44 + 5.2i along c."]}, "run_times": {"this_property": ["r²SCAN single point with independent-particle optics (7 atoms, 512 k-points, 256-point k-mesh for the optics, 104 bands, k·p interpolation between the k-points): 83 s on 4 vCPUs (Intel Xeon)."]}}